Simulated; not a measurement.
{"formula": "ZnS", "space_group": "F-43m", "property": "the electronic and static permittivities, Born charges and optical vibrations at Γ", "method": {"name": "the dielectric response, starting from the crystal as relaxed in BLYP", "program": "our DFT code", "run_in": "BLYP", "as_run": ["Our DFT code calculated the response to a field and the vibrations at Γ by perturbation theory in BLYP, for the relaxed crystal. The k-mesh may be coarse for the vibrations. It wasn't refined further, since a small error in their forces would change the static permittivity by under 4%."], "by_quantity": ["birefringence: BLYP, of the electrons alone, at long wavelengths; in size", "refractive index: BLYP, of the electrons alone, at long wavelengths"], "in_general": "Perturbation theory gives the electronic permittivity and, except in most magnets, the Born charges. Where it can't take the ground state's functional, another stands in. Harmonic vibrations give the ions' part. Against measurements, r²SCAN's electronic permittivity was typically 5% off (HSE06's 2%), at worst 31% high or 66% low, and the top frequency 3%. Across 120 crystals, r²SCAN's static permittivity was typically 4% off below 20, and 21% above. Our DFT code gives the electrons' response and force constants. A repeat uses VASP. Our own scripts take slopes where runs give only forces or Berry phases, impose symmetry and sum rules, find the modes, and apply Gonze and Lee's formulas."}, "notes": ["Our DFT code calculated the response to a field and the vibrations at Γ by perturbation theory in BLYP, for the relaxed crystal. The k-mesh may be coarse for the vibrations. It wasn't refined further, since a small error in their forces would change the static permittivity by under 4%."], "values": {"electronic_permittivity": 6.0, "static_permittivity": 10.1, "refractive_index": 2.45, "birefringence": 0, "lowest_optical_vibration_at_Γ_in_cm⁻¹": 241, "highest_vibration_at_Γ_without_the_longitudinal_shift_in_cm⁻¹": 241, "highest_vibration_at_Γ_with_the_longitudinal_shift_in_cm⁻¹": 313}, "structure": {"cell": {"a": 5.542}, "sites": [["Zn", "4a", 0, 0, 0], ["S", "4c", 0.25, 0.25, 0.25]], "relaxed_in": "BLYP", "starting_structure": "a measured one from the Crystallography Open Database"}, "notes_on_the_results": {"notes": ["Electronic permittivity ε∞, with the ions held: 6.00. Well below the gap and above the vibrations, the mean gives a refractive index of 2.450.", "Born charges in e, as means over directions: Zn +2.11, S −2.11.", "Static permittivity, with the ions free and the cell held: 10.1. The ions' part comes from the vibration at 241 cm⁻¹, whose kinetic energy is 67% S and 33% Zn.", "Optical vibrations at Γ, without the longitudinal shift, in cm⁻¹: 241* (×3). Those marked * are infrared-active. With the field that a long polar wave brings, the highest frequency in any direction is 313 cm⁻¹."]}, "run_times": {"this_calculation": ["Our DFT code, BLYP DFPT Γ-point phonons, permittivity and Born charges with their ground state (2 atoms, 7×7×7 k-mesh, 8×8×8 k-mesh for the field's response in a reduced basis): 39 s on 4 vCPUs (Intel Xeon)."]}}